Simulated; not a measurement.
{"formula": "Tl2LaCeS4", "space_group": "P2/m", "property": "magnetic ground state among collinear orders", "method": {"name": "r²SCAN+rVV10", "program": "dft", "known_error": "On compounds of Ce, Yb and the actinides in our tests, it told rightly whether a magnet has a net moment or is an antiferromagnet in 29 of 41, and gave moments to 30 of 43 that have no magnetic order. Its competing phases and elements may have used any of our builds. Put on one zero, their energies agreed within 0.13 meV per atom in nine of ten, but about one magnetic run in fifty ended in another state."}, "notes": ["The moments are spins alone, and a site's is that within a sphere whose radius is about 0.4 of its atom's shortest bond.", "The values with spin–orbit coupling rest on a further run, with no atom moved and the spins started along c. All the others leave it out. A small change in Ce's spin doesn't show that the coupling matters little.", "r²SCAN leaves the 4f electron of trivalent Ce at the Fermi level, which can make an insulator a metal. A partly filled 4f shell has several states in r²SCAN, and a calculation can end in one that is up to 0.1 eV per atom above the lowest.", "The moment on Ce is the spin alone, without the orbital moment, which opposes the spin and is usually larger."], "caution": "Some of these results are doubtful; see the notes after them.", "values": {"magnetic_order": "ferromagnetic", "kind_of_order_is_decided_in_this_method": false, "net_moment_μB_per_formula_unit": 1.0, "magnetisation_T": 0.051, "site_moments_μB": {"Ce": 0.99}, "with_spin_orbit": {"sizes_of_spin_moments_μB": {"Ce": 0.98}, "net_spin_moment_μB_per_formula_unit": 0.99}, "without_it_on_the_same_k_points": {"sizes_of_spin_moments_μB": {"Ce": 0.99}, "net_spin_moment_μB_per_formula_unit": 1.0}, "list_of_orders": [{"order": "spins opposed in none of the Ce–Ce pairs at 4.23 Å, none at 7.32 Å and all at 7.76 Å", "energy_meV_per_magnetic_atom": -0.1}, {"order": "parallel spins", "energy_meV_per_magnetic_atom": 0}, {"order": "spins opposed in none of the Ce–Ce pairs at 4.23 Å, all at 7.32 Å and none at 7.76 Å", "energy_meV_per_magnetic_atom": 0.1}, {"order": "spins opposed in all of the Ce–Ce pairs at 4.23 Å, all at 7.32 Å and none at 7.76 Å", "energy_meV_per_magnetic_atom": 0.1}]}, "structure": {"cell": {"a": 7.32, "b": 4.226, "c": 7.761, "beta": 108.33}, "sites": [["Tl", "1a", 0, 0, 0], ["Tl", "1e", 0.5, 0.5, 0], ["La", "1f", 0, 0.5, 0.5], ["Ce", "1g", 0.5, 0, 0.5], ["S", "2m", 0.2387, 0, 0.7079], ["S", "2n", 0.267, 0.5, 0.293]], "relaxed_in": "r²SCAN+rVV10", "starting_structure": "a calculated one from the Alexandria database"}, "ground_state": {"method": "r²SCAN+rVV10", "program": "dft", "energy_above_hull_meV_per_atom": 5}, "notes_on_the_results": {"notes": ["By their coarse meshes of k-points, the list's energies can be several meV off.", "The lowest orders that were compared lie within 1 meV per magnetic atom of each other, so in this method the crystal would order only below about 10 K, if at all, unless other pairs of spins couple more strongly.", "The magnetic order is undecided, since the lowest states are too close to rank with confidence. One of them has opposed spins and no net moment, and the values are for another.", "No state is clearly lower than this one, of those found from nine collinear starts. The list's distances and energies, per Ce, are from rougher runs with fewer k-points, on the structure relaxed from parallel spins. With the full k-points, and relaxed only where that promised a gain, the best other state lies 0.1 meV per Ce lower. That is so slight that parallel spins are shown by convention. In the rougher runs, an opposed order at +0.5 meV per Ce has a gap in r²SCAN+rVV10 that is 0.12 eV wider than parallel spins'. The list leaves out further states, from +0.1 up.", "Beside the open 4f shell of trivalent Ce, the gap in r²SCAN+rVV10 usually opens at the 4f levels, and one of this size was typically a third of HSE06's in our tests."]}}